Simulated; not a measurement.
{"formula": "Zr2Mn2In", "space_group": "Cmmm", "property": "relaxed structure and formation energy", "method": {"name": "r²SCAN", "program": "dft", "known_error": "On magnetic metals in our tests, it missed measured formation enthalpies by 0.08 eV per atom and volumes by 2% on average. Its competing phases and elements may have used any of our builds. Put on one zero, their energies agreed within 0.13 meV per atom in nine of ten, but about one magnetic run in fifty ended in another state."}, "notes": ["A learned potential took the relaxation's first steps, and DFT finished it. No distortion of lower symmetry was looked for, except any that an order of spins or orbitals brings, so the crystal may be unstable against one.", "The hull is built from a list of measured and predicted phases of these elements, in the same method. Most of those were relaxed by a learned potential and then loosely by DFT, which in a few left the potential's cell as it was.", "In our tests the cohesive energies of 22 transition metals missed by 0.4 eV per atom on average, and a compound carries its elements' errors in proportion.", "The states at the Fermi level are averaged over about 0.1 eV.", "r²SCAN can give a metal moments that are too large, or that the real one lacks, and can choose the wrong order.", "r²SCAN's large moments on Mn made several metals' volumes over 5% too large in our tests."], "caution": "Some of these results are doubtful; see the notes after them.", "values": {"formation_energy_eV_per_atom": -0.147, "energy_above_hull_meV_per_atom": 129, "cohesive_energy_eV_per_atom": 4.19, "band_gap_eV": 0.0, "states_at_fermi_level_per_eV_per_atom": 0.83, "unenhanced_sommerfeld_coefficient_mJ_per_K2_per_mol_of_atoms": 1.96, "density_g_per_cm3": 6.87, "volume_Å3_per_atom": 19.68, "magnetic_order": "ferromagnetic", "kind_of_order_is_decided_in_this_method": false, "net_moment_μB_per_formula_unit": 7.69, "dimensions_of_bonding": 3, "is_polar": false, "nearest_neighbours_Å": {"Mn–Mn": 2.66, "Mn–In": 2.82, "Zr–Mn": 2.92}, "neighbours": {"Zr": "6 Mn (2 at 2.92 and 4 at 2.98 Å), 3 Zr (2 at 3.08 and 1 at 3.38 Å) and 4 In at 3.23 Å", "Mn": "4 Mn (2 at 2.66 and 2 at 3.08 Å), 1 In at 2.82 Å and 6 Zr (2 at 2.92 and 4 at 2.98 Å)", "In": "2 Mn at 2.82 Å, 2 In at 3.08 Å and 8 Zr at 3.23 Å [cuboctahedron]"}, "lowest_mixture_of_other_formulas": [{"formula": "ZrMn2", "space_group": "P6_3/mmc", "share_of_atoms": 0.6, "formation_energy_eV_per_atom": -0.171, "structure_is_from": "the Materials Project"}, {"formula": "ZrIn", "space_group": "P4/mmm", "share_of_atoms": 0.4, "formation_energy_eV_per_atom": -0.434, "structure_is_from": "the Materials Project"}], "energy_above_that_mixture_meV_per_atom": 129}, "structure": {"cell": {"a": 4.567, "b": 14, "c": 3.078}, "sites": [["Zr", "4i", 0, 0.1208, 0], ["Mn", "4j", 0, 0.2984, 0.5], ["In", "2c", 0.5, 0, 0.5]], "relaxed_in": "r²SCAN", "before_relaxation": {"source": "a calculated one from the Alexandria database", "space_group": "Cmmm", "cell": {"a": 3.592, "b": 13.641, "c": 3.758}, "sites": [["Zr", "4i", 0, 0.1379, 0], ["Mn", "4j", 0, 0.293, 0.5], ["In", "2c", 0.5, 0, 0.5]]}}, "notes_on_the_results": {"notes": ["The crystal's relaxation moved far from the starting structure.", "The formation energy is relative to ω-Zr (lower in r²SCAN than its usual form), antiferromagnetic δ-Mn (lower in r²SCAN than its usual form) and tetragonal In.", "Another structure of this formula, one built by analogy with a form of Zr₂Ni₂In, in space group P4/mbm, lies 61 meV per atom below the crystal. That structure has a formation energy of −0.207 eV per atom and 19.1 Å³ per atom, and is listed with 10 atoms in its primitive cell. On its own mesh of k-points, that structure's gap is zero in r²SCAN.", "The magnetic order is undecided, since the lowest states are too close to rank with confidence."]}, "run_times": {"relaxation_and_ground_state": ["The learned potential PET-OMat, first guess at the structure, which DFT may not use (5 atoms): 8 s on 4 vCPUs (AMD EPYC).", "r²SCAN single point, 24 runs: from 6 s (5 atoms, 100 k-points, spin-polarised) to 44 s (5 atoms, 1,080 k-points, spin-polarised) on 4 vCPUs, summing to 7.9 min.", "r²SCAN single point, 17 runs (spin-polarised): from 8 s (10 atoms, 288 k-points, light settings) to 23 s (10 atoms, 270 k-points, light settings) on 16 vCPUs (AMD EPYC), summing to 3.9 min.", "r²SCAN relaxation (5 atoms, 400 k-points, 6 steps): 11 s on 4 vCPUs (AMD EPYC).", "r²SCAN relaxation, 14 runs: from 9 s (5 atoms, 1,080 k-points, 6 steps) to 40 s (10 atoms, 210 k-points, spin-polarised, 19 steps) on 16 vCPUs (AMD EPYC), summing to 4.9 min.", "r²SCAN single point, 3 runs (5 atoms, spin-polarised, light settings): from 28 s (450 k-points) to 35 s (480 k-points) on 4 vCPUs (AMD EPYC), summing to 98 s.", "r²SCAN single point with band energies (5 atoms, 936 k-points, bands at 359 k-points, spin-polarised): 19 s on 16 vCPUs (AMD EPYC).", "Together these used 3.1 vCPU-hours."]}}